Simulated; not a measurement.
{"series": "Exchange of Br in MBr3 with H2S, in the gas", "what_changes": "the central atom, M", "about": "These values are gathered from the members' own records, and the series may have further members that aren't given here. A pair of members is compared in the methods that have both. The methods disagree on it if two put it in opposite orders, each by more than any stated margin, and it's otherwise too close to tell if one is within that margin. Signs are counted likewise. A percentage is null where the mean size is within the margin. Agreement between methods doesn't show that they're right.", "quantities": [{"quantity": "the reaction's enthalpy at 298 K, in kJ/mol", "methods_and_checks": ["Single points, in Gaussian bases, on PBE0-D3(BJ) structures, with shared vibrational and spin–orbit terms. CCSD(T) is in a triple-zeta basis, with MP2's correction to quadruple zeta. A member may never have been made. The check that follows covers only the members that are marked as within it. On 30 measured exchange enthalpies (nearly all the mean, per ligand, of replacing all of a centre's halides, methyls or hydrides with HF or water), ωB97M-V is off by a mean of 5 kJ/mol (11%), and passes the marks that were set beforehand."], "members": [{"member": "BBr3", "ωB97M-V": -6.6, "PBE0-D3(BJ)": -8.8, "r²SCAN-D4": -8.1, "ωB97M(2)": -5.9, "CCSD(T)": -5.6}, {"member": "AlBr3", "ωB97M-V": 40.5, "PBE0-D3(BJ)": 38.1, "r²SCAN-D4": 39.3, "ωB97M(2)": 42.1, "CCSD(T)": 40.9}, {"member": "GaBr3", "ωB97M-V": 28.2, "PBE0-D3(BJ)": 26.9, "r²SCAN-D4": 26.9, "ωB97M(2)": 29.2, "CCSD(T)": 27.6}, {"member": "InBr3", "ωB97M-V": 36.9, "PBE0-D3(BJ)": 35.5, "r²SCAN-D4": 36.2, "ωB97M(2)": 38.3, "CCSD(T)": 36.1}], "agreement": {"margin": 4.0, "all methods": {"on_each_member's_sign": {"agree": 4, "disagree": 0}, "on_each_pair's_order": {"agree": 5, "disagree": 0, "too_close_to_tell": 1}}, "PBE0-D3(BJ) against ωB97M-V": {"on_each_member's_sign": {"agree": 4, "disagree": 0}, "on_each_pair's_order": {"agree": 5, "disagree": 0, "too_close_to_tell": 1}, "mean_difference": -1.82, "mean_absolute_difference_as_percent_of_the_mean_size": 6.5, "mean_absolute_difference_in_changes_between_members_as_percent_of_their_mean_size": 2.7}, "r²SCAN-D4 against ωB97M-V": {"on_each_member's_sign": {"agree": 4, "disagree": 0}, "on_each_pair's_order": {"agree": 5, "disagree": 0, "too_close_to_tell": 1}, "mean_difference": -1.17, "mean_absolute_difference_as_percent_of_the_mean_size": 4.2, "mean_absolute_difference_in_changes_between_members_as_percent_of_their_mean_size": 1.7}, "ωB97M(2) against ωB97M-V": {"on_each_member's_sign": {"agree": 4, "disagree": 0}, "on_each_pair's_order": {"agree": 5, "disagree": 0, "too_close_to_tell": 1}, "mean_difference": 1.17, "mean_absolute_difference_as_percent_of_the_mean_size": 4.2, "mean_absolute_difference_in_changes_between_members_as_percent_of_their_mean_size": 2.1}, "CCSD(T) against ωB97M-V": {"on_each_member's_sign": {"agree": 4, "disagree": 0}, "on_each_pair's_order": {"agree": 5, "disagree": 0, "too_close_to_tell": 1}, "mean_difference": 0.0, "mean_absolute_difference_as_percent_of_the_mean_size": 2.5, "mean_absolute_difference_in_changes_between_members_as_percent_of_their_mean_size": 4.3}}}, {"quantity": "the saddle point's enthalpy over the separate reactants at 298 K, in kJ/mol", "methods_and_checks": ["Single points, in Gaussian bases, on PBE0-D3(BJ) structures, with shared vibrational and spin–orbit terms. CCSD(T) is in a triple-zeta basis, with MP2's correction to quadruple zeta. A member may never have been made. The check that follows covers only the members that are marked as within it. A check on 9 measured activation energies (of β-hydride elimination from alkyls of B, Al and Ga, and of the decay of SiH4, Si2H6 and GeH4) missed its marks, as only 5 gave a saddle in PBE0. With ωB97M-V added for such saddles, 9 of the same cases give one, and ωB97M-V is off by a mean of 10 kJ/mol (6.3%), and most on Si2H6, whose saddle lies under its products. Its changes between like molecules are 83% off, and too few are clear for a verdict. Any complex of the two reactants isn't calculated here. Where a Lewis acid meets a base such as NH3 or H2O, the barrier from their complex can be higher by 100 kJ/mol or more."], "members": [{"member": "BBr3", "ωB97M-V": 73.3, "PBE0-D3(BJ)": 48.4, "r²SCAN-D4": 49.7, "ωB97M(2)": 76.4, "CCSD(T)": 74.1}, {"member": "AlBr3", "note": "PBE0-D3(BJ) gave no saddle here that could be followed down to both sides, so for this barrier the structures and vibrations of the saddle and the reactants are ωB97M-V's. In enthalpy the saddle lies below the separate products, so parting those takes more than this barrier.", "ωB97M-V": 18.2, "PBE0-D3(BJ)": -2.2, "r²SCAN-D4": -1.1, "ωB97M(2)": 22.4, "CCSD(T)": 20.1}, {"member": "GaBr3", "note": "In enthalpy the saddle lies below the separate products, so parting those takes more than this barrier.", "ωB97M-V": 26.6, "PBE0-D3(BJ)": 8.2, "r²SCAN-D4": 6.4, "ωB97M(2)": 28.2, "CCSD(T)": 26.0}, {"member": "InBr3", "note": "In enthalpy the saddle lies below the separate products, so parting those takes more than this barrier.", "ωB97M-V": 18.4, "PBE0-D3(BJ)": 4.5, "r²SCAN-D4": 2.2, "ωB97M(2)": 19.8, "CCSD(T)": 17.7}], "agreement": {"margin": 4.0, "all methods": {"on_each_member's_sign": {"agree": 2, "disagree": 0, "too_close_to_tell": 2}, "on_each_pair's_order": {"agree": 4, "disagree": 0, "too_close_to_tell": 2}}, "PBE0-D3(BJ) against ωB97M-V": {"on_each_member's_sign": {"agree": 3, "disagree": 0, "too_close_to_tell": 1}, "on_each_pair's_order": {"agree": 4, "disagree": 0, "too_close_to_tell": 2}, "mean_difference": -19.4, "mean_absolute_difference_as_percent_of_the_mean_size": 56.8, "mean_absolute_difference_in_changes_between_members_as_percent_of_their_mean_size": 20.2}, "r²SCAN-D4 against ωB97M-V": {"on_each_member's_sign": {"agree": 2, "disagree": 0, "too_close_to_tell": 2}, "on_each_pair's_order": {"agree": 5, "disagree": 0, "too_close_to_tell": 1}, "mean_difference": -19.8, "mean_absolute_difference_as_percent_of_the_mean_size": 58.1, "mean_absolute_difference_in_changes_between_members_as_percent_of_their_mean_size": 13.3}, "ωB97M(2) against ωB97M-V": {"on_each_member's_sign": {"agree": 4, "disagree": 0}, "on_each_pair's_order": {"agree": 5, "disagree": 0, "too_close_to_tell": 1}, "mean_difference": 2.58, "mean_absolute_difference_as_percent_of_the_mean_size": 7.5, "mean_absolute_difference_in_changes_between_members_as_percent_of_their_mean_size": 5.7}, "CCSD(T) against ωB97M-V": {"on_each_member's_sign": {"agree": 4, "disagree": 0}, "on_each_pair's_order": {"agree": 5, "disagree": 0, "too_close_to_tell": 1}, "mean_difference": 0.35, "mean_absolute_difference_as_percent_of_the_mean_size": 2.9, "mean_absolute_difference_in_changes_between_members_as_percent_of_their_mean_size": 5.3}}}]}